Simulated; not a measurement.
{"formula": "Gd2Ti2O7", "space_group": "Cmc2_1", "property": "piezoelectric response", "method": {"name": "r²SCAN, from the Berry phases and stresses of strained cells, the Born charges and the vibrations at Γ, at 0 K, with those charges from Berry phases, and with the electronic permittivity in HSE06, in its magnetic order and averaged over that order's domains", "program": "dft", "known_error": "In our tests of r²SCAN on three crystals like wurtzite, d₃₃ was 2 to 20% from the measured one, and a soft crystal's coefficients, or those whose electrons' and atoms' parts largely cancel, can be much further off; none of those tests was on a magnet."}, "notes": ["Perturbation theory here doesn't take r²SCAN with spin, so the electronic permittivity, on which k² and g rest in part, is HSE06's. In our tests HSE06's electronic permittivity was 5% below the measured one in MnO, and 7 to 25% below PBEsol+U's in four oxides.", "The coefficients are the independent ones of one structural domain, in Voigt's notation, with x along a and y in the plane of a and b. e is for a held strain, and d for a free crystal. Both change sign in the inverted crystal.", "The remaining notes are on the crystal's structure and ground state.", "In a wide-gap oxide of Ti, V, Nb, Ta, Mo or W, the gap in r²SCAN is typically 0 to 15% below the measured edge of absorption, by our tests.", "r²SCAN can choose the wrong magnetic order, or give one to a crystal that really has none."], "caution": "The crystal's structure or ground state is in some doubt; see the notes after the results.", "structure": {"cell": {"a": 3.755, "b": 25.129, "c": 5.617}, "sites": [["Gd", "4a", 0, 0.0476, 0], ["Gd", "4a", 0, 0.2049, 0.4392], ["Ti", "4a", 0, 0.3374, 0.495], ["Ti", "4a", 0, 0.4346, 0.0245], ["O", "4a", 0, 0.0474, 0.5781], ["O", "4a", 0, 0.149, 0.0568], ["O", "4a", 0, 0.2776, 0.7018], ["O", "4a", 0, 0.2983, 0.2292], ["O", "4a", 0, 0.3731, 0.8814], ["O", "4a", 0, 0.4107, 0.3606], ["O", "4a", 0, 0.4814, 0.7585]], "relaxed_in": "r²SCAN", "starting_structure": "a guess, made by putting other elements into another crystal's structure, and relaxing or resizing it with learned potentials"}, "values": {"largest_longitudinal_e_C_per_m2": 2.99, "largest_longitudinal_d_pC_per_N": 31.9, "largest_shear_d_pC_per_N": 57.2, "size_of_hydrostatic_d_pC_per_N": 13.9, "largest_longitudinal_g_mV_m_per_N": 109, "largest_thickness_coupling_k2_percent": 18.8, "largest_shear_thickness_coupling_k2_percent": null, "largest_clamped_film_e31f_C_per_m2": 3.32, "largest_harvesting_figure_GPa": 26.4, "e_C_per_m2": {"e15": -1.16, "e24": 2.03, "e31": -0.66, "e32": -0.33, "e33": -2.99}, "d_pC_per_N": {"d15": -10.7, "d24": 57.2, "d31": 15.5, "d32": 2.6, "d33": -31.9}, "elastic_constants_GPa": {"C11": 293, "C12": 119, "C13": 172, "C22": 227, "C23": 86.2, "C33": 184, "C44": 35.5, "C55": 108, "C66": 67.8}}, "ground_state": {"method": "r²SCAN", "program": "dft", "energy_above_hull_meV_per_atom": 30, "magnetic_order": "ferrimagnetic", "kind_of_order_is_decided_in_this_method": false}, "notes_on_the_results": {"notes": ["The longitudinal e is largest in size along c, at −2.99 C/m². Of that, −0.07 comes from the electrons with the atoms held, and −2.92 from the atoms' shifts.", "A plate's most nearly longitudinal thickness vibration has a coupling k² of up to 18.8%, with the plate's normal along c. Along it, the static permittivity with the cell held is 23.6, and the stiffness against stretching is 184 GPa. A shear thickness vibration's k² is too unsure to count as a result, since a small error in the forces would change it by more than a quarter.", "In a film that its substrate holds in the plane, the transverse coefficient e₃₁,f, which is the charge on its faces for a stretch in the plane, is up to 3.32 C/m² in size, with the film's normal along (x, y, z) = (0.00, 0.86, 0.50). With that normal, e₃₁,f is −3.32 C/m² for a stretch along (x, y, z) = (0.00, −0.50, 0.86), against −1.29 for one across that. Of the −3.32, −0.32 comes from the electrons with the atoms held, and −3.00 from the atoms' shifts, to which the vibration at 46 cm⁻¹ (48% Gd, 31% O and 21% Ti, by kinetic energy) gives −2.14. The harvesting figure e₃₁,f²/ε is up to 26.4 GPa, with the normal along (x, y, z) = (0.00, 0.83, 0.56), where e₃₁,f is 3.27 C/m² in size and the film's relative permittivity is 45.8.", "In size, the largest longitudinal d is 31.9 pC/N, along c. The largest voltage coefficient g of a plate with electrodes on its faces, which is d over the free crystal's permittivity, both along its normal, is 109 mV m/N, along c. The largest shear coefficient of any cut is 57.2 pC/N in size, with the field along b, and the shear in a plane that contains the field. The hydrostatic coefficient, which is the polarisation that an equal pressure on all sides gives, is 13.9 pC/N in size. For a field along the polar axis, in whichever sense gives the larger result, the least of the three principal strain coefficients is −15.5 pC/N.", "Those oversensitive figures came out as follows: the shear k² 19.2%.", "For comparison, the crystal was relaxed again and calculated wholly in PBEsol. Its volume there is 1.7% smaller. Its gap on the k-mesh is then 2.78 eV. That gives a largest longitudinal e of 2.97 C/m² and d of 33.8 pC/N. That relaxation, and any run in PBEsol with phonons or Berry phases, count in this record's times, but not in its values.", "The remaining notes are on the crystal's structure and ground state.", "The crystal lies 30 meV per atom above another structure of this formula, one from the Materials Project in space group Fd-3m.", "The magnetic order is undecided, since the lowest states are too close to rank with confidence.", "The gap depends on the order: in r²SCAN and on the same k-points, another state, with opposed spins and no net moment, has a gap that is 0.11 eV wider."]}, "run_times": {"this_property": ["r²SCAN finite-difference Γ-point phonons with their ground state (22 atoms, 48 k-points, spin-polarised): 18 min on 16 vCPUs (AMD EPYC).", "r²SCAN single point with Berry-phase polarisation, 98 runs (22 atoms, spin-polarised): from 35 s (144 k-points) to 2.0 min (245 k-points) on 16 vCPUs (AMD EPYC), summing to 89 min.", "HSE06 single point (22 atoms, 15 k-points, spin-polarised): 48 s on 16 vCPUs (AMD EPYC).", "HSE06 DFPT permittivity and Born charges with their ground state (22 atoms, 15 k-points, further k-points of its own for the field's response, spin-polarised): 4.8 min on 32 vCPUs (AMD EPYC).", "PBEsol single point (22 atoms, 48 k-points, spin-polarised): 34 s on 4 vCPUs (AMD EPYC).", "PBEsol single point (22 atoms, 160 k-points, spin-polarised): 24 s on 16 vCPUs (AMD EPYC).", "PBEsol relaxation (22 atoms, 48 k-points, spin-polarised, 7 steps): 21 s on 16 vCPUs (AMD EPYC).", "PBEsol single point with band energies, 2 runs (22 atoms, 160 k-points, spin-polarised): 28 s (bands at 24 k-points) and 43 s (bands at 88 k-points) on 16 vCPUs (AMD EPYC).", "PBEsol DFPT Γ-point phonons, permittivity and Born charges with their ground state (22 atoms, 48 k-points, further k-points of its own for the field's response, spin-polarised): 3.1 min on 16 vCPUs (AMD EPYC).", "PBEsol DFPT Γ-point phonons with their ground state (22 atoms, 160 k-points, spin-polarised): 7.9 min on 16 vCPUs (AMD EPYC).", "PBEsol single point with Berry-phase polarisation, 9 runs (22 atoms, 245 k-points, spin-polarised): 41 to 81 s each on 16 vCPUs (AMD EPYC), summing to 9.1 min.", "Together these used 37 vCPU-hours."]}}